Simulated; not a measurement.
{"formula": "Sr3Ca6Mg", "space_group": "P2_1/m", "property": "orbital make-up of the electronic states", "method": {"name": "r²SCAN, with Löwdin's projections of the states", "program": "our DFT code", "known_error": "In our tests on 61 crystals, our DFT code and VASP agreed within 0.05 eV on a centre and 1 point on a share nine times in ten, but another choice of orbitals often changes a share by 10 to 60% of itself, and typically moves a centre by 0.1 eV, or by 0.3 for an early metal's d and 0.7 for a metal's p."}, "notes": ["Our DFT code projects the states on free atoms' orbitals, made orthogonal by Löwdin's method, and our own script averages over energy, so counts and shares are approximate.", "Densities of states are of both spins, and are converged to about 5%, except beside narrow peaks and in dips. Those at the Fermi level are averaged over about 0.1 eV, so beside a steep edge they take in its tail.", "The rest of the states lies in shells that aren't named, such as most elements' outer s, or in no orbital, as between the atoms. Most metals' empty p shells aren't projected on, so their neighbours' counts and shares take in part of that weight.", "The empty d shells of Sr and Ca are projected on for the shares, and not for the counts.", "The d shells of Sr and Ca are wide enough to take in part of the neighbours' states, so their weight at the Fermi level can be too high."], "values": {"states_at_the_fermi_level_per_eV_per_atom": 1.21, "mean_states_per_eV_per_atom_in_ranges_from_the_fermi_level": {"−1.5 to 0 eV": 0.77, "−0.3 to 0 eV": 1.07, "0 to 0.3 eV": 1.26, "0 to 1.5 eV": 1.46}, "shares_at_the_fermi_level_percent": {"Ca 3d": 40, "Sr 4d": 30, "the rest": 30}, "states_at_the_fermi_level_per_eV_per_atom_of_its_element": {"Sr 4d": 1.21, "Ca 3d": 0.81}}, "structure": {"cell": {"a": 11.847, "b": 5.922, "c": 12.792, "beta": 95.8}, "sites": [["Sr", "2e", 0.046, 0.25, 0.4062], ["Sr", "2e", 0.2595, 0.25, 0.0216], ["Sr", "2e", 0.8488, 0.25, 0.7801], ["Ca", "2e", 0.1831, 0.25, 0.7069], ["Ca", "2e", 0.3844, 0.25, 0.3409], ["Ca", "2e", 0.5416, 0.25, 0.8815], ["Ca", "2e", 0.6395, 0.25, 0.1839], ["Ca", "2e", 0.7015, 0.25, 0.4787], ["Ca", "2e", 0.9386, 0.25, 0.0968], ["Mg", "2e", 0.4503, 0.25, 0.6191]], "relaxed_in": "r²SCAN", "starting_structure": "a calculated one from the Alexandria database"}, "ground_state": {"method": "r²SCAN", "program": "our DFT code", "energy_above_hull_meV_per_atom": 42, "magnetic_order": "none"}, "notes_on_the_results": {"notes": ["This analysis names no shell of its elements.", "Within 1.5 eV of the Fermi level the density of states, per eV and atom and averaged over about 0.1 eV, is highest (1.74) at +1.40 eV. Within 1.5 eV of the Fermi level it is lowest (0.55) at the lower end of that range."]}, "run_times": {"this_property": ["Our DFT code, r²SCAN single point with density of states (20 atoms, 54 k-points, 396-point k-mesh for the density of states): 2.1 min on 16 vCPUs (AMD EPYC)."]}}